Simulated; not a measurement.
{"formula": "Sr2AgAl4Si3", "space_group": "P-4m2", "property": "plasma frequency and Fermi velocity", "method": {"name": "r²SCAN", "program": "The DFT code and BoltzTraP2 26.3.1", "known_error": "In our tests on 28 metals, its plasma frequencies missed the measured ones by 13% in the median and were mostly too high, most of all in the magnets Fe and FeSn, at 1.7 and 2.6 times the measured."}, "notes": ["BoltzTraP2 interpolated the bands from 4356 irreducible k-points. The sums over the Fermi surface are at 300 K, without spin–orbit coupling. The plasma frequency is Drude's, unscreened. All electrons are taken to have one mean free path λ, which isn't calculated. Correlations that make electrons heavier are left out."], "values": {"plasma_frequency_eV": 4.28, "rms_fermi_velocity_1e5_m_per_s": 6.59, "resistivity_times_mean_free_path_1e-16_ohm_m2": 20.8, "lowest_plasma_frequency_eV": 1.34, "highest_plasma_frequency_eV": 5.15, "resistivity_times_mean_free_path_along_best_axis_1e-16_ohm_m2": 14.7, "resistivity_times_mean_free_path_along_worst_axis_1e-16_ohm_m2": 118}, "structure": {"cell": {"a": 4.491, "c": 10.304}, "sites": [["Sr", "2g", 0, 0.5, 0.2448], ["Ag", "1a", 0, 0, 0], ["Al", "1c", 0.5, 0.5, 0.5], ["Al", "1d", 0, 0, 0.5], ["Al", "2g", 0, 0.5, 0.873], ["Si", "1b", 0.5, 0.5, 0], ["Si", "2g", 0, 0.5, 0.6247]], "relaxed_in": "r²SCAN", "starting_structure": "a calculated one from the Alexandria database"}, "ground_state": {"method": "r²SCAN", "program": "dft", "energy_above_hull_meV_per_atom": 101, "magnetic_order": "none"}, "notes_on_the_results": {"notes": ["The plasma frequency is 5.15 eV in the ab plane and 1.34 along c, with a root mean square of 4.28. On their own k-mesh, these sums have 0.34 states per eV and atom at the Fermi level.", "The resistivity times λ is 14.7 × 10⁻¹⁶ Ω m² in the ab plane and 118 along c, with a harmonic mean of 20.8."]}, "run_times": {"this_property": ["r²SCAN single point with band energies (10 atoms, 216 k-points, bands at 50 k-points): 22 s on 4 vCPUs (Intel Xeon).", "r²SCAN single point with band energies, 12 runs (10 atoms, 216 k-points): from 9 s (bands at 105 k-points) to 47 s (bands at 1,650 k-points) on 16 vCPUs, summing to 4.8 min.", "BoltzTraP2, band interpolation and Boltzmann transport, 5 runs (10 atoms): from 3 s (5 bands, 50 irreducible k-points) to 22 s (6 bands, 1,650 irreducible k-points) on 4 vCPUs (Intel Xeon), summing to 43 s.", "BoltzTraP2, band interpolation and Boltzmann transport (10 atoms, 6 bands, 4,356 irreducible k-points): 2.1 min on 32 vCPUs (AMD EPYC).", "Together these used 2.5 vCPU-hours."]}}